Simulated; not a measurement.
{"material": "amorphous P₀.₆Mg₀.₄O₁.₉ on 4H-SiC", "family": "amorphous insulators on GaN and silicon carbide", "design": {"channel": "4H-SiC", "host": "P", "guest": "Mg", "share": 0.4, "nitrogen": 0}, "what": "one periodic stack of amorphous P₀.₆Mg₀.₄O₁.₉ and 4H-SiC(0001), with two interfaces", "formula": "Mg15C120H24O82P22Si120", "method": "Quenched from the melt with the learned potential PET-MAD, and partly relaxed in r²SCAN with the channel's inner planes held. The barriers use this stack's line-up, HSE06 edges for the channel, and dielectric-dependent PBE0 edges for the vibrating glass. The channel is two mirrored halves, whose backs are capped with hydrogen and face each other across a gap.", "check_against_measurements": {"summary": "Barriers for holes were compared with 18 photoemission values from three groups, mostly of simple oxides on GaN. A change of insulator within one group's values was 0.63 eV off, against 1.03 eV for predicting no change, but among the metal oxides alone it was hardly better than predicting no change. Barriers for electrons failed the same check (1.6 eV off, no better than no change), and oxynitrides, the interface's own dipole and the other properties are unchecked.", "properties": {"barrier for holes": {"bar": "missed, with an error in a change of 0.63 eV, where 0.5 was allowed and predicting no change gives 1.03", "least_change_taken_as_resolved": "0.65 eV"}}, "failed": {"barrier for electrons": "an error in a change of 1.63 eV, against a bar of 0.50 and 1.60 for predicting no change"}}, "known_limit": "Against 12 measured cases on GaN and SiC, ten of this method's conduction edges were within about 0.8 eV, as often high as low. MgO's was about 3 eV too low, and that of an oxide of Al and Ti 1.5 eV too high. So a change in the barrier for electrons between insulators was no better than predicting none.", "caveats": ["By our own rule, a cell is partly crystallised if its cations' strongest Bragg peak is over half a perfect crystal's. Glassy ones have 0.15 to 0.4 of it, and some lie between.", "The hybrid's gaps of these glasses can miss those of real films by about 2 eV either way. Silica's is 9.9 eV against a measured 8.9 (Afanas'ev and Stesmans, 2000), and MgO's barriers on GaN are 2.3 eV for holes and 0.1 for electrons, against a measured 1.2 and 2.8 (Supardan and colleagues, 2019)."], "quench_ps": 13.8, "partly_crystallised": false, "strongest_bragg_peak_of_the_cations": 0.229, "barriers_ev": {"electrons": 2.695, "holes": 3.343}, "r2scan_gap_at_one_k_point_ev": 0.003, "largest_force_left_ev_angstrom": 0.554, "structure_from_learned_potential": {"lattice_angstrom": [[9.228, 5.328, 0.0], [-9.228, 5.328, 0.0], [0.0, 0.0, 47.737]], "sites_fractional": [["Si", 0.9978, 0.5048, 0.5755], ["Si", 0.1691, 0.8378, 0.5736], ["Si", 0.0002, 0.0044, 0.5719], ["Si", 0.1673, 0.3381, 0.5751], ["Si", 0.3301, 0.6668, 0.5741], ["Si", 0.3265, 0.1648, 0.5757], ["Si", 0.4989, 0.5, 0.5771], ["Si", 0.6691, 0.8365, 0.5718], ["Si", 0.504, 0.0073, 0.5745], ["Si", 0.659, 0.3278, 0.576], ["Si", 0.8321, 0.676, 0.5748], ["Si", 0.8391, 0.1703, 0.5745], ["C", 0.165, 0.668, 0.5606], ["C", 0.3361, 0.0024, 0.5606], ["C", 0.1648, 0.1698, 0.5604], ["C", 0.3359, 0.504, 0.5613], ["C", 0.4998, 0.8362, 0.562], ["C", 0.497, 0.3326, 0.562], ["C", 0.6654, 0.6676, 0.5608], ["C", 0.8333, 0.0024, 0.5592], ["C", 0.6695, 0.1698, 0.5609], ["C", 0.8276, 0.503, 0.5635], ["C", 0.9999, 0.8356, 0.5602], ["C", 0.0003, 0.3401, 0.5607], ["Si", 0.1662, 0.666, 0.5215], ["Si", 0.3342, 0.0009, 0.5216], ["Si", 0.1666, 0.1675, 0.5215], ["Si", 0.3338, 0.5005, 0.522], ["Si", 0.4996, 0.8339, 0.5217], ["Si", 0.4992, 0.333, 0.5224], ["Si", 0.6664, 0.666, 0.5215], ["Si", 0.8336, 0.001, 0.5207], ["Si", 0.667, 0.1676, 0.5217], ["Si", 0.8317, 0.5002, 0.5224], ["Si", 0.9997, 0.8334, 0.5211], ["Si", 0.0002, 0.3348, 0.5218], ["C", 0.1667, 0.5, 0.5082], ["C", 0.3333, 0.8333, 0.5082], ["C", 0.1667, 1.0, 0.5082], ["C", 0.3333, 0.3333, 0.5082], ["C", 0.5, 0.6667, 0.5082], ["C", 0.5, 0.1667, 0.5082], ["C", 0.6667, 0.5, 0.5082], ["C", 0.8333, 0.8333, 0.5082], ["C", 0.6667, 1.0, 0.5082], ["C", 0.8333, 0.3333, 0.5082], ["C", 0.0, 0.6667, 0.5082], ["C", 0.0, 0.1667, 0.5082], ["Si", 0.1667, 0.5, 0.4686], ["Si", 0.3333, 0.8333, 0.4686], ["Si", 0.1667, 1.0, 0.4686], ["Si", 0.3333, 0.3333, 0.4686], ["Si", 0.5, 0.6667, 0.4686], ["Si", 0.5, 0.1667, 0.4686], ["Si", 0.6667, 0.5, 0.4686], ["Si", 0.8333, 0.8333, 0.4686], ["Si", 0.6667, 1.0, 0.4686], ["Si", 0.8333, 0.3333, 0.4686], ["Si", 0.0, 0.6667, 0.4686], ["Si", 0.0, 0.1667, 0.4686], ["C", 0.1667, 0.6667, 0.4554], ["C", 0.3333, 0.0, 0.4554], ["C", 0.1667, 0.1667, 0.4554], ["C", 0.3333, 0.5, 0.4554], ["C", 0.5, 0.8333, 0.4554], ["C", 0.5, 0.3333, 0.4554], ["C", 0.6667, 0.6667, 0.4554], ["C", 0.8333, 0.0, 0.4554], ["C", 0.6667, 0.1667, 0.4554], ["C", 0.8333, 0.5, 0.4554], ["C", 0.0, 0.8333, 0.4554], ["C", 0.0, 0.3333, 0.4554], ["Si", 0.1667, 0.6667, 0.4158], ["Si", 0.3333, 0.0, 0.4158], ["Si", 0.1667, 0.1667, 0.4158], ["Si", 0.3333, 0.5, 0.4158], ["Si", 0.5, 0.8333, 0.4158], ["Si", 0.5, 0.3333, 0.4158], ["Si", 0.6667, 0.6667, 0.4158], ["Si", 0.8333, 0.0, 0.4158], ["Si", 0.6667, 0.1667, 0.4158], ["Si", 0.8333, 0.5, 0.4158], ["Si", 0.0, 0.8333, 0.4158], ["Si", 0.0, 0.3333, 0.4158], ["C", 1.0, 0.5, 0.4028], ["C", 0.1667, 0.8333, 0.4028], ["C", 0.0, 0.0, 0.4028], ["C", 0.1667, 0.3333, 0.4028], ["C", 0.3333, 0.6667, 0.4028], ["C", 0.3333, 0.1667, 0.4028], ["C", 0.5, 0.5, 0.4028], ["C", 0.6667, 0.8333, 0.4028], ["C", 0.5, 1.0, 0.4028], ["C", 0.6667, 0.3333, 0.4028], ["C", 0.8333, 0.6667, 0.4028], ["C", 0.8333, 0.1667, 0.4028], ["Si", 1.0, 0.5, 0.3631], ["Si", 0.1667, 0.8333, 0.3631], ["Si", 0.0, 0.0, 0.3631], ["Si", 0.1667, 0.3333, 0.3631], ["Si", 0.3333, 0.6667, 0.3631], ["Si", 0.3333, 0.1667, 0.3631], ["Si", 0.5, 0.5, 0.3631], ["Si", 0.6667, 0.8333, 0.3631], ["Si", 0.5, 1.0, 0.3631], ["Si", 0.6667, 0.3333, 0.3631], ["Si", 0.8333, 0.6667, 0.3631], ["Si", 0.8333, 0.1667, 0.3631], ["C", 0.1667, 0.6667, 0.3499], ["C", 0.3333, 0.0, 0.3499], ["C", 0.1667, 0.1667, 0.3499], ["C", 0.3333, 0.5, 0.3499], ["C", 0.5, 0.8333, 0.3499], ["C", 0.5, 0.3333, 0.3499], ["C", 0.6667, 0.6667, 0.3499], ["C", 0.8333, 0.0, 0.3499], ["C", 0.6667, 0.1667, 0.3499], ["C", 0.8333, 0.5, 0.3499], ["C", 0.0, 0.8333, 0.3499], ["C", 0.0, 0.3333, 0.3499], ["H", 0.1667, 0.6667, 0.3275], ["H", 0.3333, 0.0, 0.3275], ["H", 0.1667, 0.1667, 0.3275], ["H", 0.3333, 0.5, 0.3275], ["H", 0.5, 0.8333, 0.3275], ["H", 0.5, 0.3333, 0.3275], ["H", 0.6667, 0.6667, 0.3275], ["H", 0.8333, 0.0, 0.3275], ["H", 0.6667, 0.1667, 0.3275], ["H", 0.8333, 0.5, 0.3275], ["H", 0.0, 0.8333, 0.3275], ["H", 0.0, 0.3333, 0.3275], ["Si", 0.0005, 0.5034, 0.9982], ["Si", 0.1685, 0.8355, 0.9985], ["Si", 0.0061, 0.0042, 0.0001], ["Si", 0.1628, 0.3325, 0.0001], ["Si", 0.3339, 0.6676, 0.9984], ["Si", 0.3406, 0.1702, 0.0018], ["Si", 0.502, 0.5028, 0.999], ["Si", 0.6686, 0.8368, 0.9978], ["Si", 0.5007, 0.0053, 0.0009], ["Si", 0.6667, 0.3346, 0.0026], ["Si", 0.8306, 0.6675, 0.9977], ["Si", 0.8297, 0.1679, 0.9991], ["C", 0.1673, 0.6675, 0.0127], ["C", 0.3337, 0.0015, 0.014], ["C", 0.1715, 0.1702, 0.0132], ["C", 0.3311, 0.4995, 0.0125], ["C", 0.5006, 0.8367, 0.0121], ["C", 0.5022, 0.3371, 0.0145], ["C", 0.6671, 0.6706, 0.0129], ["C", 0.8371, 0.0028, 0.0123], ["C", 0.6657, 0.1681, 0.0147], ["C", 0.834, 0.5015, 0.0129], ["C", 0.0004, 0.8353, 0.0121], ["C", 0.9986, 0.3354, 0.0127], ["Si", 0.1667, 0.6665, 0.0519], ["Si", 0.3332, 0.9996, 0.053], ["Si", 0.1675, 0.1674, 0.0528], ["Si", 0.3327, 0.5001, 0.0521], ["Si", 0.5, 0.8337, 0.052], ["Si", 0.5005, 0.3345, 0.0533], ["Si", 0.6671, 0.6678, 0.0519], ["Si", 0.8338, 0.9998, 0.052], ["Si", 0.6666, 0.1666, 0.0533], ["Si", 0.8338, 0.5006, 0.0523], ["Si", 0.9995, 0.8333, 0.0519], ["Si", 0.9998, 0.3343, 0.0522], ["C", 0.1667, 0.5, 0.0658], ["C", 0.3333, 0.8333, 0.0658], ["C", 0.1667, 1.0, 0.0658], ["C", 0.3333, 0.3333, 0.0658], ["C", 0.5, 0.6667, 0.0658], ["C", 0.5, 0.1667, 0.0658], ["C", 0.6667, 0.5, 0.0658], ["C", 0.8333, 0.8333, 0.0658], ["C", 0.6667, 1.0, 0.0658], ["C", 0.8333, 0.3333, 0.0658], ["C", 0.0, 0.6667, 0.0658], ["C", 0.0, 0.1667, 0.0658], ["Si", 0.1667, 0.5, 0.1055], ["Si", 0.3333, 0.8333, 0.1055], ["Si", 0.1667, 1.0, 0.1055], ["Si", 0.3333, 0.3333, 0.1055], ["Si", 0.5, 0.6667, 0.1055], ["Si", 0.5, 0.1667, 0.1055], ["Si", 0.6667, 0.5, 0.1055], ["Si", 0.8333, 0.8333, 0.1055], ["Si", 0.6667, 1.0, 0.1055], ["Si", 0.8333, 0.3333, 0.1055], ["Si", 0.0, 0.6667, 0.1055], ["Si", 0.0, 0.1667, 0.1055], ["C", 0.1667, 0.6667, 0.1187], ["C", 0.3333, 0.0, 0.1187], ["C", 0.1667, 0.1667, 0.1187], ["C", 0.3333, 0.5, 0.1187], ["C", 0.5, 0.8333, 0.1187], ["C", 0.5, 0.3333, 0.1187], ["C", 0.6667, 0.6667, 0.1187], ["C", 0.8333, 0.0, 0.1187], ["C", 0.6667, 0.1667, 0.1187], ["C", 0.8333, 0.5, 0.1187], ["C", 0.0, 0.8333, 0.1187], ["C", 0.0, 0.3333, 0.1187], ["Si", 0.1667, 0.6667, 0.1582], ["Si", 0.3333, 0.0, 0.1582], ["Si", 0.1667, 0.1667, 0.1582], ["Si", 0.3333, 0.5, 0.1582], ["Si", 0.5, 0.8333, 0.1582], ["Si", 0.5, 0.3333, 0.1582], ["Si", 0.6667, 0.6667, 0.1582], ["Si", 0.8333, 0.0, 0.1582], ["Si", 0.6667, 0.1667, 0.1582], ["Si", 0.8333, 0.5, 0.1582], ["Si", 0.0, 0.8333, 0.1582], ["Si", 0.0, 0.3333, 0.1582], ["C", 1.0, 0.5, 0.1713], ["C", 0.1667, 0.8333, 0.1713], ["C", 0.0, 0.0, 0.1713], ["C", 0.1667, 0.3333, 0.1713], ["C", 0.3333, 0.6667, 0.1713], ["C", 0.3333, 0.1667, 0.1713], ["C", 0.5, 0.5, 0.1713], ["C", 0.6667, 0.8333, 0.1713], ["C", 0.5, 1.0, 0.1713], ["C", 0.6667, 0.3333, 0.1713], ["C", 0.8333, 0.6667, 0.1713], ["C", 0.8333, 0.1667, 0.1713], ["Si", 1.0, 0.5, 0.211], ["Si", 0.1667, 0.8333, 0.211], ["Si", 0.0, 0.0, 0.211], ["Si", 0.1667, 0.3333, 0.211], ["Si", 0.3333, 0.6667, 0.211], ["Si", 0.3333, 0.1667, 0.211], ["Si", 0.5, 0.5, 0.211], ["Si", 0.6667, 0.8333, 0.211], ["Si", 0.5, 1.0, 0.211], ["Si", 0.6667, 0.3333, 0.211], ["Si", 0.8333, 0.6667, 0.211], ["Si", 0.8333, 0.1667, 0.211], ["C", 0.1667, 0.6667, 0.2242], ["C", 0.3333, 0.0, 0.2242], ["C", 0.1667, 0.1667, 0.2242], ["C", 0.3333, 0.5, 0.2242], ["C", 0.5, 0.8333, 0.2242], ["C", 0.5, 0.3333, 0.2242], ["C", 0.6667, 0.6667, 0.2242], ["C", 0.8333, 0.0, 0.2242], ["C", 0.6667, 0.1667, 0.2242], ["C", 0.8333, 0.5, 0.2242], ["C", 0.0, 0.8333, 0.2242], ["C", 0.0, 0.3333, 0.2242], ["H", 0.1667, 0.6667, 0.2466], ["H", 0.3333, 0.0, 0.2466], ["H", 0.1667, 0.1667, 0.2466], ["H", 0.3333, 0.5, 0.2466], ["H", 0.5, 0.8333, 0.2466], ["H", 0.5, 0.3333, 0.2466], ["H", 0.6667, 0.6667, 0.2466], ["H", 0.8333, 0.0, 0.2466], ["H", 0.6667, 0.1667, 0.2466], ["H", 0.8333, 0.5, 0.2466], ["H", 0.0, 0.8333, 0.2466], ["H", 0.0, 0.3333, 0.2466], ["O", 0.1681, 0.3483, 0.6078], ["O", 0.711, 0.1745, 0.648], ["O", 0.5705, 0.6967, 0.861], ["Mg", 0.0483, 0.0402, 0.7372], ["O", 0.9784, 0.9484, 0.8214], ["P", 0.7418, 0.061, 0.8713], ["O", 0.6372, 0.9244, 0.7444], ["O", 0.7075, 0.0889, 0.9002], ["Mg", 0.9202, 0.7396, 0.8157], ["O", 0.1669, 0.3239, 0.8829], ["O", 0.5162, 0.1913, 0.923], ["O", 0.7863, 0.9306, 0.8758], ["Mg", 0.0594, 0.3294, 0.8503], ["O", 0.5711, 0.4434, 0.847], ["Mg", 0.8236, 0.0873, 0.6613], ["O", 0.9994, 0.5128, 0.964], ["Mg", 0.1791, 0.6819, 0.947], ["O", 0.2106, 0.2106, 0.9266], ["P", 0.1625, 0.4134, 0.6748], ["O", 0.4512, 0.6781, 0.6519], ["P", 0.3225, 0.1333, 0.8705], ["O", 0.0722, 0.8606, 0.6568], ["O", 0.4443, 0.4368, 0.8016], ["O", 0.3239, 0.6817, 0.6083], ["O", 0.1656, 0.8376, 0.6068], ["O", 0.3355, 0.6637, 0.9644], ["O", 0.8744, 0.7123, 0.6895], ["P", 0.5871, 0.4721, 0.8127], ["O", 0.1629, 0.4993, 0.7002], ["O", 0.5125, 0.5072, 0.6099], ["O", 0.3767, 0.0532, 0.7656], ["O", 0.1166, 0.4287, 0.7751], ["O", 0.95, 0.1226, 0.9264], ["O", 0.0981, 0.5261, 0.846], ["P", 0.1195, 0.0858, 0.8229], ["Mg", 0.4995, 0.7987, 0.8385], ["Mg", 0.824, 0.4978, 0.9448], ["O", 0.4613, 0.1335, 0.6492], ["O", 0.4998, 0.5, 0.9661], ["O", 0.7601, 0.7052, 0.896], ["Mg", 0.4671, 0.4979, 0.6496], ["O", 0.9052, 0.0861, 0.7516], ["P", 0.8773, 0.6672, 0.8855], ["O", 0.8296, 0.9002, 0.6501], ["O", 0.0333, 0.8173, 0.8921], ["O", 0.3697, 0.2709, 0.8873], ["P", 0.6667, 0.7765, 0.8855], ["P", 0.6222, 0.871, 0.7108], ["O", 0.3725, 0.1757, 0.9673], ["Mg", 0.2676, 0.3577, 0.78], ["O", 0.6971, 0.7776, 0.7114], ["P", 0.7115, 0.6345, 0.7024], ["O", 0.0746, 0.6963, 0.8111], ["O", 0.1269, 0.2305, 0.8196], ["Mg", 0.0058, 0.3452, 0.6256], ["Mg", 0.7351, 0.0166, 0.937], ["O", 0.5071, 0.0407, 0.966], ["O", 0.8567, 0.1696, 0.6074], ["P", 0.1662, 0.6692, 0.831], ["P", 0.5861, 0.159, 0.6311], ["O", 0.0919, 0.9267, 0.7648], ["Mg", 0.0425, 0.6927, 0.6329], ["P", 0.759, 0.0476, 0.7624], ["O", 0.037, 0.9792, 0.6998], ["P", 0.2765, 0.3373, 0.9036], ["O", 0.2425, 0.084, 0.8059], ["P", 0.6048, 0.3138, 0.8446], ["O", 0.0416, 0.0341, 0.9651], ["O", 0.8738, 0.1739, 0.8565], ["O", 0.8416, 0.7181, 0.6112], ["O", 0.1813, 0.8404, 0.9655], ["O", 0.648, 0.3171, 0.9669], ["O", 0.8753, 0.653, 0.8546], ["O", 0.3032, 0.1427, 0.608], ["O", 0.3802, 0.4805, 0.9146], ["O", 0.701, 0.5571, 0.7282], ["O", 0.4635, 0.7919, 0.7065], ["Mg", 0.2657, 0.9955, 0.6355], ["O", 0.1316, 0.3017, 0.9652], ["O", 0.2049, 0.6694, 0.7466], ["O", 0.6199, 0.5658, 0.6771], ["O", 0.7187, 0.3156, 0.8612], ["O", 0.2022, 0.7992, 0.8563], ["O", 0.0116, 0.2858, 0.6664], ["O", 0.7164, 0.0079, 0.6955], ["O", 0.8256, 0.653, 0.9648], ["O", 0.1779, 0.5226, 0.6483], ["O", 0.9918, 0.514, 0.6096], ["O", 0.6437, 0.2965, 0.6105], ["P", 0.0356, 0.8458, 0.6885], ["O", 0.2916, 0.0027, 0.8894], ["P", 0.1842, 0.8294, 0.887], ["P", 0.2425, 0.0541, 0.7708], ["O", 0.5225, 0.024, 0.6091], ["O", 0.6598, 0.8409, 0.9642], ["O", 0.1798, 0.086, 0.855], ["O", 0.8717, 0.5559, 0.9051], ["O", 0.3183, 0.718, 0.8209], ["P", 0.071, 0.1645, 0.9459], ["Mg", 0.4982, 0.6493, 0.9438], ["Mg", 0.2545, 0.7205, 0.7054], ["O", 0.6952, 0.8423, 0.6062], ["O", 0.3602, 0.5443, 0.7547], ["O", 0.2768, 0.7808, 0.6528], ["O", 0.4477, 0.1663, 0.8503], ["O", 0.6098, 0.9888, 0.8519], ["O", 0.2236, 0.7538, 0.9078], ["P", 0.2247, 0.5515, 0.7573], ["O", 0.2837, 0.382, 0.672], ["O", 0.1327, 0.8046, 0.7038], ["O", 0.229, 0.1859, 0.759], ["O", 0.9751, 0.9848, 0.6065], ["P", 0.8355, 0.8615, 0.6206], ["P", 0.3208, 0.6768, 0.6409], ["P", 0.507, 0.178, 0.9533], ["O", 0.6148, 0.3319, 0.8113], ["O", 0.7171, 0.6107, 0.805], ["O", 0.593, 0.7862, 0.9115], ["O", 0.8089, 0.1626, 0.9665]]}, "structure_after_r2scan": {"lattice_angstrom": [[9.228, 5.328, 0.0], [-9.228, 5.328, 0.0], [0.0, 0.0, 47.737]], "sites_fractional": [["Si", 1.0, 0.5027, 0.5764], ["Si", 0.1703, 0.8374, 0.5744], ["Si", 0.9989, 0.0014, 0.5719], ["Si", 0.1668, 0.3325, 0.5745], ["Si", 0.3298, 0.6612, 0.5749], ["Si", 0.3285, 0.167, 0.5746], ["Si", 0.5008, 0.497, 0.5765], ["Si", 0.6679, 0.8344, 0.572], ["Si", 0.5025, 0.0038, 0.5743], ["Si", 0.66, 0.3249, 0.5762], ["Si", 0.832, 0.6737, 0.5751], ["Si", 0.8365, 0.1671, 0.5742], ["C", 0.1661, 0.6666, 0.5617], ["C", 0.3352, 0.0014, 0.5608], ["C", 0.1627, 0.1659, 0.5597], ["C", 0.3344, 0.4993, 0.5614], ["C", 0.4973, 0.8319, 0.5626], ["C", 0.4986, 0.3303, 0.5615], ["C", 0.6649, 0.6656, 0.5609], ["C", 0.8321, 0.9999, 0.5593], ["C", 0.6674, 0.1666, 0.5607], ["C", 0.8284, 0.5001, 0.5645], ["C", 0.0005, 0.8332, 0.5607], ["C", 0.9987, 0.3372, 0.5607], ["Si", 0.1666, 0.6663, 0.5219], ["Si", 0.3342, 0.001, 0.5216], ["Si", 0.1665, 0.1668, 0.521], ["Si", 0.3339, 0.5, 0.5219], ["Si", 0.4992, 0.8331, 0.5218], ["Si", 0.5001, 0.333, 0.522], ["Si", 0.6665, 0.666, 0.5215], ["Si", 0.8336, 0.0007, 0.5207], ["Si", 0.667, 0.1672, 0.5215], ["Si", 0.8322, 0.5, 0.5226], ["Si", 0.0001, 0.8331, 0.5214], ["Si", 0.0007, 0.3348, 0.5217], ["C", 0.1667, 0.5, 0.5082], ["C", 0.3333, 0.8333, 0.5082], ["C", 0.1667, 1.0, 0.5082], ["C", 0.3333, 0.3333, 0.5082], ["C", 0.5, 0.6667, 0.5082], ["C", 0.5, 0.1667, 0.5082], ["C", 0.6667, 0.5, 0.5082], ["C", 0.8333, 0.8333, 0.5082], ["C", 0.6667, 1.0, 0.5082], ["C", 0.8333, 0.3333, 0.5082], ["C", 0.0, 0.6667, 0.5082], ["C", 0.0, 0.1667, 0.5082], ["Si", 0.1667, 0.5, 0.4686], ["Si", 0.3333, 0.8333, 0.4686], ["Si", 0.1667, 1.0, 0.4686], ["Si", 0.3333, 0.3333, 0.4686], ["Si", 0.5, 0.6667, 0.4686], ["Si", 0.5, 0.1667, 0.4686], ["Si", 0.6667, 0.5, 0.4686], ["Si", 0.8333, 0.8333, 0.4686], ["Si", 0.6667, 1.0, 0.4686], ["Si", 0.8333, 0.3333, 0.4686], ["Si", 0.0, 0.6667, 0.4686], ["Si", 0.0, 0.1667, 0.4686], ["C", 0.1667, 0.6667, 0.4554], ["C", 0.3333, 0.0, 0.4554], ["C", 0.1667, 0.1667, 0.4554], ["C", 0.3333, 0.5, 0.4554], ["C", 0.5, 0.8333, 0.4554], ["C", 0.5, 0.3333, 0.4554], ["C", 0.6667, 0.6667, 0.4554], ["C", 0.8333, 0.0, 0.4554], ["C", 0.6667, 0.1667, 0.4554], ["C", 0.8333, 0.5, 0.4554], ["C", 0.0, 0.8333, 0.4554], ["C", 0.0, 0.3333, 0.4554], ["Si", 0.1667, 0.6667, 0.4158], ["Si", 0.3333, 0.0, 0.4158], ["Si", 0.1667, 0.1667, 0.4158], ["Si", 0.3333, 0.5, 0.4158], ["Si", 0.5, 0.8333, 0.4158], ["Si", 0.5, 0.3333, 0.4158], ["Si", 0.6667, 0.6667, 0.4158], ["Si", 0.8333, 0.0, 0.4158], ["Si", 0.6667, 0.1667, 0.4158], ["Si", 0.8333, 0.5, 0.4158], ["Si", 0.0, 0.8333, 0.4158], ["Si", 0.0, 0.3333, 0.4158], ["C", 1.0, 0.5, 0.4028], ["C", 0.1667, 0.8333, 0.4028], ["C", 0.0, 0.0, 0.4028], ["C", 0.1667, 0.3333, 0.4028], ["C", 0.3333, 0.6667, 0.4028], ["C", 0.3333, 0.1667, 0.4028], ["C", 0.5, 0.5, 0.4028], ["C", 0.6667, 0.8333, 0.4028], ["C", 0.5, 1.0, 0.4028], ["C", 0.6667, 0.3333, 0.4028], ["C", 0.8333, 0.6667, 0.4028], ["C", 0.8333, 0.1667, 0.4028], ["Si", 1.0, 0.5, 0.3631], ["Si", 0.1667, 0.8333, 0.3631], ["Si", 0.0, 0.0, 0.3631], ["Si", 0.1667, 0.3333, 0.3631], ["Si", 0.3333, 0.6667, 0.3631], ["Si", 0.3333, 0.1667, 0.3631], ["Si", 0.5, 0.5, 0.3631], ["Si", 0.6667, 0.8333, 0.3631], ["Si", 0.5, 1.0, 0.3631], ["Si", 0.6667, 0.3333, 0.3631], ["Si", 0.8333, 0.6667, 0.3631], ["Si", 0.8333, 0.1667, 0.3631], ["C", 0.1667, 0.6667, 0.3499], ["C", 0.3333, 0.0, 0.3499], ["C", 0.1667, 0.1667, 0.3499], ["C", 0.3333, 0.5, 0.3499], ["C", 0.5, 0.8333, 0.3499], ["C", 0.5, 0.3333, 0.3499], ["C", 0.6667, 0.6667, 0.3499], ["C", 0.8333, 0.0, 0.3499], ["C", 0.6667, 0.1667, 0.3499], ["C", 0.8333, 0.5, 0.3499], ["C", 0.0, 0.8333, 0.3499], ["C", 0.0, 0.3333, 0.3499], ["H", 0.1667, 0.6667, 0.3275], ["H", 0.3333, 0.0, 0.3275], ["H", 0.1667, 0.1667, 0.3275], ["H", 0.3333, 0.5, 0.3275], ["H", 0.5, 0.8333, 0.3275], ["H", 0.5, 0.3333, 0.3275], ["H", 0.6667, 0.6667, 0.3275], ["H", 0.8333, 0.0, 0.3275], ["H", 0.6667, 0.1667, 0.3275], ["H", 0.8333, 0.5, 0.3275], ["H", 0.0, 0.8333, 0.3275], ["H", 0.0, 0.3333, 0.3275], ["Si", 0.0004, 0.4998, 0.9986], ["Si", 0.1694, 0.8331, 0.9983], ["Si", 0.0053, 0.0011, 0.0003], ["Si", 0.1632, 0.3288, 0.9999], ["Si", 0.3354, 0.6645, 0.9984], ["Si", 0.3406, 0.1672, 0.0018], ["Si", 0.5026, 0.4994, 0.9993], ["Si", 0.6686, 0.834, 0.9976], ["Si", 0.501, 0.0022, 0.0012], ["Si", 0.6664, 0.3314, 0.0026], ["Si", 0.8312, 0.6641, 0.9976], ["Si", 0.8302, 0.1655, 0.9993], ["C", 0.1675, 0.6644, 0.0126], ["C", 0.3329, 0.998, 0.014], ["C", 0.1712, 0.1669, 0.0131], ["C", 0.3303, 0.496, 0.0125], ["C", 0.5003, 0.8333, 0.0121], ["C", 0.5017, 0.334, 0.0145], ["C", 0.6667, 0.6675, 0.0128], ["C", 0.8359, 0.9989, 0.0123], ["C", 0.6658, 0.1654, 0.0147], ["C", 0.8334, 0.4983, 0.013], ["C", 0.9995, 0.8315, 0.0119], ["C", 0.999, 0.3321, 0.0126], ["Si", 0.1673, 0.6665, 0.052], ["Si", 0.3332, 0.9994, 0.0529], ["Si", 0.1679, 0.1672, 0.0528], ["Si", 0.3328, 0.4996, 0.0522], ["Si", 0.5002, 0.8335, 0.0521], ["Si", 0.5006, 0.3342, 0.0533], ["Si", 0.6676, 0.6677, 0.052], ["Si", 0.8338, 0.9996, 0.052], ["Si", 0.6669, 0.1666, 0.0533], ["Si", 0.8338, 0.5003, 0.0525], ["Si", 0.9997, 0.8331, 0.0519], ["Si", 0.0001, 0.334, 0.0522], ["C", 0.1667, 0.5, 0.0658], ["C", 0.3333, 0.8333, 0.0658], ["C", 0.1667, 1.0, 0.0658], ["C", 0.3333, 0.3333, 0.0658], ["C", 0.5, 0.6667, 0.0658], ["C", 0.5, 0.1667, 0.0658], ["C", 0.6667, 0.5, 0.0658], ["C", 0.8333, 0.8333, 0.0658], ["C", 0.6667, 1.0, 0.0658], ["C", 0.8333, 0.3333, 0.0658], ["C", 0.0, 0.6667, 0.0658], ["C", 0.0, 0.1667, 0.0658], ["Si", 0.1667, 0.5, 0.1055], ["Si", 0.3333, 0.8333, 0.1055], ["Si", 0.1667, 1.0, 0.1055], ["Si", 0.3333, 0.3333, 0.1055], ["Si", 0.5, 0.6667, 0.1055], ["Si", 0.5, 0.1667, 0.1055], ["Si", 0.6667, 0.5, 0.1055], ["Si", 0.8333, 0.8333, 0.1055], ["Si", 0.6667, 1.0, 0.1055], ["Si", 0.8333, 0.3333, 0.1055], ["Si", 0.0, 0.6667, 0.1055], ["Si", 0.0, 0.1667, 0.1055], ["C", 0.1667, 0.6667, 0.1187], ["C", 0.3333, 0.0, 0.1187], ["C", 0.1667, 0.1667, 0.1187], ["C", 0.3333, 0.5, 0.1187], ["C", 0.5, 0.8333, 0.1187], ["C", 0.5, 0.3333, 0.1187], ["C", 0.6667, 0.6667, 0.1187], ["C", 0.8333, 0.0, 0.1187], ["C", 0.6667, 0.1667, 0.1187], ["C", 0.8333, 0.5, 0.1187], ["C", 0.0, 0.8333, 0.1187], ["C", 0.0, 0.3333, 0.1187], ["Si", 0.1667, 0.6667, 0.1582], ["Si", 0.3333, 0.0, 0.1582], ["Si", 0.1667, 0.1667, 0.1582], ["Si", 0.3333, 0.5, 0.1582], ["Si", 0.5, 0.8333, 0.1582], ["Si", 0.5, 0.3333, 0.1582], ["Si", 0.6667, 0.6667, 0.1582], ["Si", 0.8333, 0.0, 0.1582], ["Si", 0.6667, 0.1667, 0.1582], ["Si", 0.8333, 0.5, 0.1582], ["Si", 0.0, 0.8333, 0.1582], ["Si", 0.0, 0.3333, 0.1582], ["C", 1.0, 0.5, 0.1713], ["C", 0.1667, 0.8333, 0.1713], ["C", 0.0, 0.0, 0.1713], ["C", 0.1667, 0.3333, 0.1713], ["C", 0.3333, 0.6667, 0.1713], ["C", 0.3333, 0.1667, 0.1713], ["C", 0.5, 0.5, 0.1713], ["C", 0.6667, 0.8333, 0.1713], ["C", 0.5, 1.0, 0.1713], ["C", 0.6667, 0.3333, 0.1713], ["C", 0.8333, 0.6667, 0.1713], ["C", 0.8333, 0.1667, 0.1713], ["Si", 1.0, 0.5, 0.211], ["Si", 0.1667, 0.8333, 0.211], ["Si", 0.0, 0.0, 0.211], ["Si", 0.1667, 0.3333, 0.211], ["Si", 0.3333, 0.6667, 0.211], ["Si", 0.3333, 0.1667, 0.211], ["Si", 0.5, 0.5, 0.211], ["Si", 0.6667, 0.8333, 0.211], ["Si", 0.5, 1.0, 0.211], ["Si", 0.6667, 0.3333, 0.211], ["Si", 0.8333, 0.6667, 0.211], ["Si", 0.8333, 0.1667, 0.211], ["C", 0.1667, 0.6667, 0.2242], ["C", 0.3333, 0.0, 0.2242], ["C", 0.1667, 0.1667, 0.2242], ["C", 0.3333, 0.5, 0.2242], ["C", 0.5, 0.8333, 0.2242], ["C", 0.5, 0.3333, 0.2242], ["C", 0.6667, 0.6667, 0.2242], ["C", 0.8333, 0.0, 0.2242], ["C", 0.6667, 0.1667, 0.2242], ["C", 0.8333, 0.5, 0.2242], ["C", 0.0, 0.8333, 0.2242], ["C", 0.0, 0.3333, 0.2242], ["H", 0.1667, 0.6667, 0.2466], ["H", 0.3333, 0.0, 0.2466], ["H", 0.1667, 0.1667, 0.2466], ["H", 0.3333, 0.5, 0.2466], ["H", 0.5, 0.8333, 0.2466], ["H", 0.5, 0.3333, 0.2466], ["H", 0.6667, 0.6667, 0.2466], ["H", 0.8333, 0.0, 0.2466], ["H", 0.6667, 0.1667, 0.2466], ["H", 0.8333, 0.5, 0.2466], ["H", 0.0, 0.8333, 0.2466], ["H", 0.0, 0.3333, 0.2466], ["O", 0.1552, 0.3252, 0.6072], ["O", 0.6943, 0.1534, 0.6494], ["O", 0.5883, 0.6805, 0.8583], ["Mg", 0.9909, 0.9253, 0.744], ["O", 0.9623, 0.8946, 0.8262], ["P", 0.738, 0.0387, 0.8722], ["O", 0.5932, 0.8209, 0.7415], ["O", 0.6948, 0.058, 0.901], ["Mg", 0.9245, 0.6957, 0.8119], ["O", 0.1727, 0.2934, 0.8821], ["O", 0.5184, 0.1823, 0.9232], ["O", 0.7916, 0.9159, 0.8763], ["Mg", 0.0608, 0.2895, 0.8501], ["O", 0.5533, 0.399, 0.8416], ["Mg", 0.8053, 0.0652, 0.6636], ["O", 0.9969, 0.5059, 0.9645], ["Mg", 0.1762, 0.6702, 0.948], ["O", 0.2091, 0.1887, 0.9272], ["P", 0.1568, 0.3569, 0.6749], ["O", 0.4443, 0.6246, 0.6523], ["P", 0.321, 0.0935, 0.8717], ["O", 0.0839, 0.853, 0.6582], ["O", 0.4515, 0.3652, 0.7921], ["O", 0.3187, 0.6523, 0.6098], ["O", 0.1756, 0.8445, 0.6079], ["O", 0.3356, 0.6555, 0.9643], ["O", 0.851, 0.6786, 0.6791], ["P", 0.5884, 0.4152, 0.8075], ["O", 0.1661, 0.4374, 0.7024], ["O", 0.5112, 0.4922, 0.6093], ["O", 0.3264, 0.9446, 0.7694], ["O", 0.1255, 0.3638, 0.7656], ["O", 0.9529, 0.1212, 0.9262], ["O", 0.1129, 0.4881, 0.8455], ["P", 0.1037, 0.0313, 0.8264], ["Mg", 0.5048, 0.7774, 0.8383], ["Mg", 0.8219, 0.4876, 0.9449], ["O", 0.4507, 0.1302, 0.6476], ["O", 0.498, 0.4933, 0.9664], ["O", 0.777, 0.6906, 0.893], ["Mg", 0.461, 0.4425, 0.6485], ["O", 0.8428, 0.9536, 0.7617], ["P", 0.8794, 0.6325, 0.8829], ["O", 0.8303, 0.8944, 0.6502], ["O", 0.0411, 0.7784, 0.8877], ["O", 0.3681, 0.2325, 0.8879], ["P", 0.6772, 0.7556, 0.8839], ["P", 0.6004, 0.8276, 0.7065], ["O", 0.3742, 0.1713, 0.9673], ["Mg", 0.2731, 0.2886, 0.7708], ["O", 0.6545, 0.724, 0.6975], ["P", 0.7041, 0.601, 0.6978], ["O", 0.0836, 0.6569, 0.8119], ["O", 0.1154, 0.1761, 0.822], ["Mg", 0.9978, 0.3281, 0.6264], ["Mg", 0.7404, 0.0111, 0.9379], ["O", 0.5077, 0.0354, 0.9663], ["O", 0.8448, 0.165, 0.6073], ["P", 0.1793, 0.6295, 0.8303], ["P", 0.5782, 0.1485, 0.631], ["O", 0.0444, 0.832, 0.7745], ["Mg", 0.0831, 0.6911, 0.6346], ["P", 0.6863, 0.8966, 0.7677], ["O", 0.0131, 0.9099, 0.7055], ["P", 0.2812, 0.309, 0.9031], ["O", 0.2211, 0.0185, 0.8089], ["P", 0.5961, 0.2755, 0.8451], ["O", 0.0358, 0.0255, 0.9653], ["O", 0.8673, 0.1597, 0.8584], ["O", 0.8371, 0.7162, 0.6108], ["O", 0.1796, 0.8327, 0.9653], ["O", 0.6482, 0.3122, 0.9669], ["O", 0.8688, 0.604, 0.8525], ["O", 0.3025, 0.158, 0.6072], ["O", 0.3883, 0.4523, 0.9136], ["O", 0.7366, 0.5843, 0.7269], ["O", 0.4477, 0.7763, 0.6995], ["Mg", 0.2468, 0.0135, 0.6353], ["O", 0.1358, 0.2956, 0.9648], ["O", 0.2301, 0.6165, 0.7424], ["O", 0.5996, 0.4833, 0.679], ["O", 0.7002, 0.2888, 0.8657], ["O", 0.2267, 0.7616, 0.8563], ["O", 0.0011, 0.2429, 0.6666], ["O", 0.7124, 0.9789, 0.6992], ["O", 0.8225, 0.6449, 0.9646], ["O", 0.1749, 0.4747, 0.6502], ["O", 0.0025, 0.5091, 0.6107], ["O", 0.6424, 0.2888, 0.6109], ["P", 0.0146, 0.7952, 0.6873], ["O", 0.299, 0.9633, 0.8898], ["P", 0.1923, 0.7898, 0.8859], ["P", 0.2018, 0.9605, 0.776], ["O", 0.5177, 0.0167, 0.609], ["O", 0.6582, 0.834, 0.9639], ["O", 0.1736, 0.0402, 0.8577], ["O", 0.8693, 0.5284, 0.9048], ["O", 0.3288, 0.6767, 0.8189], ["P", 0.0721, 0.1569, 0.946], ["Mg", 0.4959, 0.6374, 0.9429], ["Mg", 0.2372, 0.6708, 0.7018], ["O", 0.6939, 0.8427, 0.6066], ["O", 0.3593, 0.4619, 0.7425], ["O", 0.2655, 0.7254, 0.6555], ["O", 0.4394, 0.1267, 0.8496], ["O", 0.6087, 0.9666, 0.8521], ["O", 0.2223, 0.7141, 0.9083], ["P", 0.2288, 0.4786, 0.7457], ["O", 0.2703, 0.3168, 0.6697], ["O", 0.0817, 0.7137, 0.7002], ["O", 0.1865, 0.083, 0.7604], ["O", 0.9743, 0.9828, 0.6067], ["P", 0.8334, 0.8577, 0.6205], ["P", 0.3162, 0.6292, 0.6421], ["P", 0.5077, 0.1719, 0.9534], ["O", 0.624, 0.2811, 0.8121], ["O", 0.7187, 0.5544, 0.8003], ["O", 0.5961, 0.7526, 0.9096], ["O", 0.8115, 0.1585, 0.9666]]}, "definitions": "The barrier for holes is the channel's valence edge less the insulator's, and that for electrons is the insulator's conduction edge less the channel's. By our own rule, the glass's valence edge passes over one filled level for every 20 anions, which in oxides usually puts it 0.2 to 0.7 eV under the highest, and with nitrogen can put it further. Its conduction edge passes over up to as many empty levels that are spread over fewer than ten atoms.", "run_times": ["r²SCAN and HSE06 on the channel's crystal (8 atoms): 8 s on 16 vCPUs (Intel Xeon).", "melt, quench and vibrations of the glass with PET-MAD, 6 runs (116 atoms): 1,755 to 2,218 s each on 4 vCPUs (AMD EPYC).", "r²SCAN relaxation of the glass in the DFT code, 6 runs (116 atoms): 198 to 965 s each on 16 vCPUs (AMD EPYC, Intel Xeon).", "levels of the glass in the DFT code, once with HSE06 and twice with dielectric-dependent PBE0, 6 runs (116 atoms): 274 to 875 s each on 16 vCPUs (AMD EPYC, Intel Xeon).", "melt and quench of the insulator on the channel with PET-MAD, 10 runs (287 atoms): 833 to 3,033 s each on 16 vCPUs (AMD EPYC, Intel Xeon).", "r²SCAN relaxation of the stack in the DFT code, 10 runs (383 atoms): 229 to 535 s each on 16 vCPUs (AMD EPYC, Intel Xeon)."]}